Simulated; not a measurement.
{"formula": "Ir2TaIn", "space_group": "P4/mmm", "property": "Bader charges", "method": {"name": "r²SCAN, with Bader's analysis of the density", "program": "our DFT code", "known_error": "In our tests on over 100 crystals, our DFT code's and VASP's mean charges of an element differed by 0.01 e in the median, and by about 0.3 e at most, in perchlorates, where our DFT code's match a calculation with all the electrons."}, "notes": ["A Bader charge is not an oxidation state: in a salt it's usually smaller, and in an alloy it also counts how the atoms share the space.", "Our own script averages the atoms' charges, and gives any maximum of the density on a bond between two like atoms of a non-metal or metalloid to those atoms.", "Electrons between the atoms, as in an electride, count as an atom's unless the density has a maximum there.", "The values leave out spin–orbit coupling."], "structure": {"cell": {"a": 2.952, "c": 7.507}, "sites": [["Ir", "2g", 0, 0, 0.2385], ["Ta", "1c", 0.5, 0.5, 0], ["In", "1d", 0.5, 0.5, 0.5]], "relaxed_in": "r²SCAN", "starting_structure": "a calculated one from the Alexandria database"}, "values": {"mean_charges_e": {"Ir": -1.11, "Ta": 1.5, "In": 0.73}, "mean_basin_volumes_Å3": {"Ir": 19.3, "Ta": 12.3, "In": 14.5}}, "ground_state": {"method": "r²SCAN", "program": "our DFT code", "energy_above_hull_meV_per_atom": 79, "magnetic_order": "none"}, "run_times": {"this_property": ["Our DFT code, r²SCAN single point with Bader charges (4 atoms, 3,072 k-points): 23 s on 4 vCPUs (Intel Xeon)."]}}